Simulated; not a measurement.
{"formula": "Mg5Ni6Ge", "space_group": "Immm", "property": "relaxed structure and formation energy", "method": {"name": "r²SCAN", "program": "dft", "known_error": "On alloys and other crystals with few anions or none in our tests, it missed measured formation enthalpies by 0.05 eV per atom and volumes by 1.5% on average. Its competing phases and elements may have used any of our builds. Put on one zero, their energies agreed within 0.13 meV per atom in nine of ten, but about one magnetic run in fifty ended in another state."}, "notes": ["A learned potential took the relaxation's first steps, and DFT finished it. No distortion of lower symmetry was looked for, except any that an order of spins or orbitals brings, so the crystal may be unstable against one.", "The hull is built from a list of measured and predicted phases of these elements, in the same method. Most of those were relaxed by a learned potential and then loosely by DFT, which in a few left the potential's cell as it was.", "In our tests the cohesive energies of 22 transition metals missed by 0.4 eV per atom on average, and a compound carries its elements' errors in proportion.", "The states at the Fermi level are averaged over about 0.1 eV.", "A label such as Mg1 counts that element's sites, in the structure's order.", "The formation energy is relative to hcp Mg, ferromagnetic fcc Ni and diamond Ge.", "Our list of phases has no other structure of this formula, so none was compared."], "caution": "Some of these results are doubtful; see the notes after them.", "structure": {"cell": {"a": 4.252, "b": 5.917, "c": 12.745}, "sites": [["Mg", "2a", 0, 0, 0], ["Mg", "4i", 0, 0, 0.3222], ["Mg", "4j", 0.5, 0, 0.1638], ["Ni", "4h", 0, 0.222, 0.5], ["Ni", "8l", 0, 0.2666, 0.1562], ["Ge", "2d", 0.5, 0, 0.5]], "relaxed_in": "r²SCAN", "before_relaxation": {"source": "a calculated one from the Alexandria database", "space_group": "C2/m", "cell": {"a": 13.502, "b": 5.988, "c": 4.295, "beta": 107.59}, "sites": [["Mg", "2a", 0, 0, 0], ["Mg", "4i", 0.1638, 0, 0.6653], ["Mg", "4i", 0.3214, 0, 0.3188], ["Ni", "4h", 0, 0.2784, 0.5], ["Ni", "8j", 0.1559, 0.267, 0.1596], ["Ge", "2b", 0, 0.5, 0]]}}, "values": {"formation_energy_eV_per_atom": -0.16, "energy_above_hull_meV_per_atom": 90, "cohesive_energy_eV_per_atom": 3.52, "band_gap_eV": 0.0, "states_at_fermi_level_per_eV_per_atom": 0.59, "unenhanced_sommerfeld_coefficient_mJ_per_K2_per_mol_of_atoms": 1.39, "density_g_per_cm3": 5.66, "volume_Å3_per_atom": 13.36, "magnetic_order": "none", "kind_of_order_is_decided_in_this_method": false, "list_of_orders": [{"order": "parallel spins (0.3 μB on Ni)", "energy_meV_per_magnetic_atom": -1.0}, {"order": "no moments", "energy_meV_per_magnetic_atom": 0}], "dimensions_of_bonding": 3, "is_polar": false, "nearest_neighbours_Å": {"Ni–Ge": 2.42, "Mg–Ni": 2.54}, "neighbours": {"Mg1": "8 Ni (4 at 2.54 and 4 at 2.69 Å), 2 Ge at 2.96 Å and 4 Mg at 2.98 Å", "Mg2": "8 Ni (4 at 2.55, 2 at 2.62 and 2 at 2.64 Å) and 4 Mg (2 at 2.93 and 2 at 2.96 Å)", "Mg3": "8 Ni (4 at 2.65, 2 at 2.66 and 2 at 2.68 Å) and 6 Mg (2 at 2.93, 2 at 2.96 and 2 at 2.98 Å)", "Ni1": "2 Ge at 2.50 Å, 6 Mg (2 at 2.62, 2 at 2.66 and 2 at 2.69 Å) and 5 Ni (1 at 2.63 and 4 at 2.91 Å)", "Ni2": "1 Ge at 2.42 Å, 7 Mg at 2.54 to 2.68 Å and 3 Ni (1 at 2.76 and 2 at 2.91 Å)", "Ge": "8 Ni (4 at 2.42 and 4 at 2.50 Å) and 2 Mg at 2.96 Å [4 more Mg at 3.11 Å]"}, "lowest_mixture_of_other_formulas": [{"formula": "Mg2Ni3Ge", "space_group": "R-3m", "share_of_atoms": 0.5, "formation_energy_eV_per_atom": -0.355, "structure_is_by_analogy": true}, {"formula": "Mg2Ni", "space_group": "P6_222", "share_of_atoms": 0.25, "formation_energy_eV_per_atom": -0.123, "structure_is_from": "the Materials Project"}, {"formula": "MgNi2", "space_group": "P6_3/mmc", "share_of_atoms": 0.25, "formation_energy_eV_per_atom": -0.167, "structure_is_from": "the Materials Project"}], "energy_above_that_mixture_meV_per_atom": 90}, "notes_on_the_results": {"notes": ["The crystal's relaxation began in space group C2/m with 12 atoms in the primitive cell, and ended within 0.03 Å of the higher symmetry of space group Immm.", "The magnetic order is undecided, since the lowest states are too close to rank with confidence. One of them has a net moment of 1.4 μB per formula unit, and the values are for another.", "This is the lowest state found from 28 collinear starts. The list's distances and energies, per Ni, are from rougher runs with fewer k-points, on the structure relaxed from parallel spins. With the two compared states relaxed and with the full k-points, this state lies 0.7 meV per Ni below parallel spins."]}, "run_times": {"relaxation_and_ground_state": ["The learned potential PET-OMat, first guess at the structure, which DFT may not use (12 atoms): 8 s on 4 vCPUs (Intel Xeon).", "r²SCAN single point, 3 runs (12 atoms): from 8 s (192 k-points, light settings) to 13 s (240 k-points, light settings) on 4 vCPUs (AMD EPYC), summing to 34 s.", "r²SCAN single point, 30 runs (spin-polarised): from 9 s to 43 s (both of those: 12 atoms, 192 k-points, light settings) on 16 vCPUs, summing to 8.5 min.", "r²SCAN relaxation, 4 runs (12 atoms): from 23 s (540 k-points, 5 steps) to 39 s (224 k-points, spin-polarised, 8 steps) on 16 vCPUs (AMD EPYC), summing to 2.2 min.", "r²SCAN single point with band energies (12 atoms, 320 k-points, bands at 376 k-points): 20 s on 16 vCPUs (AMD EPYC).", "Together these used 3.0 vCPU-hours."]}}